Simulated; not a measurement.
{"formula": "K6Be4O(CO3)6", "space_group": "R-3", "property": "band gap under pressure", "method": {"name": "r²SCAN, from cells of slightly less and more volume with the shape and atoms relaxed, at 0 K", "program": "dft", "known_error": "In our tests of r²SCAN on nine mostly stiff crystals without moments, the gap's dE/d ln V was on average 1.0 eV from the measured one and its dE/dP 7 meV per GPa, though a soft crystal's error per GPa can be many times that."}, "notes": ["The remaining notes are on the crystal's structure and ground state.", "The gap in r²SCAN is typically 20 to 30% too narrow, by our tests."], "structure": {"cell": {"a": 14.208, "c": 16.963}, "sites": [["K", "18f", 0.0302, 0.4563, 0.1074], ["K", "18f", 0.0468, 0.4483, 0.6286], ["Be", "6c", 0, 0, 0.1561], ["Be", "18f", 0.0316, 0.1209, 0.2859], ["C", "18f", 0.0191, 0.8289, 0.8509], ["C", "18f", 0.0512, 0.2018, 0.6368], ["O", "6c", 0, 0, 0.2547], ["O", "18f", 0.0281, 0.1994, 0.2177], ["O", "18f", 0.0372, 0.7643, 0.8901], ["O", "18f", 0.0395, 0.8477, 0.3241], ["O", "18f", 0.0482, 0.9253, 0.8778], ["O", "18f", 0.0471, 0.8804, 0.6435], ["O", "18f", 0.0509, 0.4579, 0.2609]], "relaxed_in": "r²SCAN", "starting_structure": "a measured one from the Crystallography Open Database"}, "values": {"gap_slope_with_pressure_meV_per_GPa": 128, "gap_slope_with_log_volume_eV": -3.99, "least_direct_gap_slope_with_log_volume_eV": -3.81, "hydrostatic_bulk_modulus_GPa": 31.3}, "ground_state": {"method": "r²SCAN", "program": "dft", "energy_above_hull_meV_per_atom": 0, "band_gap_eV": 5.51, "magnetic_order": "none"}, "notes_on_the_results": {"notes": ["With 2% less and more volume (steps of 0.02 in ln V), and the shape and atoms relaxed, the pressure changes by +0.65 and −0.60 GPa, which is a bulk modulus of 31.3 GPa. Each 1% of volume changes a by 0.33% and c by 0.34%.", "The r²SCAN gap changes by +81 meV when squeezed and by −79 meV when stretched, so dE/d ln V is −3.99 eV and dE/dP is 127.8 meV per GPa.", "The least direct gap changes by +77 meV when squeezed and by −76 meV when stretched, so its dE/d ln V is −3.81 eV and its dE/dP is 122.0 meV per GPa."]}, "run_times": {"this_property": ["r²SCAN relaxation in a fixed cell, 5 runs (70 atoms, 54 k-points): from 25 s (3 steps) to 61 s (4 steps) on 16 vCPUs, summing to 3.9 min.", "r²SCAN single point with band energies, 3 runs (70 atoms, 3×3×3 k-mesh, bands at 31 k-points): 22 to 34 s each on 16 vCPUs, summing to 82 s.", "Together these used 84 vCPU-minutes."]}}